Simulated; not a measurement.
{"formula": "FeNi", "space_group": "Pnma", "property": "magnetic ground state among collinear orders", "method": {"name": "r²SCAN", "program": "dft", "known_error": "On metals of V to Ni other than oxides and halides in our tests, it told rightly whether a magnet has a net moment or is an antiferromagnet in 82 of 96, made strong magnets' net moments 14% too large on average, and gave moments to 13 of 22 that have no magnetic order. Its competing phases and elements may have used any of our builds. Put on one zero, their energies agreed within 0.13 meV per atom in nine of ten, but about one magnetic run in fifty ended in another state."}, "notes": ["The moments are spins alone, and a site's is that within a sphere whose radius is about 0.4 of its atom's shortest bond.", "A label such as Fe1 counts that element's sites, in the structure's order.", "Moments that are too large can reverse the polarisation's sign, as they do in iron.", "r²SCAN puts the magnetic metals Cr, Fe and Co too low in energy beside many of their compounds, so one that has been made can seem unstable, most of all where that element is among its competing phases.", "In our tests r²SCAN made most magnetic metals' net moments too large, a few by over half. A weak moment can be several times too large, and even a large one may not be real."], "caution": "Some of these results are doubtful; see the notes after them.", "structure": {"cell": {"a": 8.862, "b": 4.135, "c": 4.918}, "sites": [["Fe", "4c", 0.0677, 0.25, 0.2421], ["Fe", "4c", 0.3161, 0.25, 0.4892], ["Ni", "4c", 0.0807, 0.25, 0.7498], ["Ni", "4c", 0.3321, 0.25, 0.9874]], "relaxed_in": "r²SCAN", "starting_structure": "a calculated one from the Alexandria database"}, "values": {"magnetic_order": "ferromagnetic", "kind_of_order_is_decided_in_this_method": true, "net_moment_μB_per_formula_unit": 3.59, "magnetisation_T": 1.86, "site_moments_μB": {"Fe1": 2.96, "Fe2": 3.02, "Ni1": 0.82, "Ni2": 0.78}, "spin_polarisation_at_fermi_level_percent": -63, "list_of_orders": [{"order": "parallel spins", "energy_meV_per_magnetic_atom": 0}, {"order": "spins opposed in none of the Fe1–Fe2 pairs at 2.51 Å, half at 2.63 Å and none at 4.31 Å", "energy_meV_per_magnetic_atom": 120}, {"order": "spins opposed in half of the Fe1–Fe2 pairs at 2.51 Å, none at 2.63 Å and all at 4.31 Å", "energy_meV_per_magnetic_atom": 129}, {"order": "spins opposed in none of the Fe1–Fe2 pairs at 2.51 Å, half at 2.63 Å and all at 4.31 Å", "energy_meV_per_magnetic_atom": 142}, {"order": "spins opposed in all of the Fe1–Fe2 pairs at 2.51 Å, all at 2.63 Å and all at 4.31 Å", "energy_meV_per_magnetic_atom": 169}]}, "measured": ["Measured on Ni50Fe50 (fcc, Fm-3m): saturation magnetisation 1.6 T.", "Measured on Fe50Ni50 (Fm-3m): saturation magnetisation 1.6 T (300 K, saturation flux density, quasi-static).", "Measured on Fe0.5Ni0.5 (alloy, Fm-3m): saturation moment per atom 1.56 μB (single crystal, 300 K, disordered, volume magnetization).", "Measured on FeNi (alloy, Fm-3m): saturation moment per atom 1.64 μB (magnetic induction).", "Measured on Fe0.5Ni0.5 (alloy, Fm-3m): saturation moment per atom 1.65 μB (magnetisation)."], "ground_state": {"method": "r²SCAN", "program": "dft", "energy_above_hull_meV_per_atom": 52}, "notes_on_the_results": {"notes": ["By their coarse meshes of k-points, the list's energies can be several meV off.", "The polarisation is averaged over about 0.1 eV, and is negative since it favours the minority spin.", "The crystal lies 52 meV per atom above another structure of this formula, a measured one (COD 9010017) in space group P4/mmm.", "This is the lowest state found from 18 collinear starts. The list's distances and energies, per Fe or Ni atom, are from rougher runs with fewer k-points, on the structure relaxed from parallel spins. With the two compared states relaxed and with the full k-points, the best other state (spins opposed in half of the pairs at 2.51 Å, none at 2.63 Å and all at 4.31 Å) lies 108 meV per Fe or Ni atom higher. The list leaves out further states, from +143 up."]}}